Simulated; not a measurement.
{"reaction": "[Ag(CN)₂]⁻ + CN⁻ ⇌ [Ag(CN)₃]²⁻", "what": "Binding of CN⁻, to give Ag(I) with 3 × cyanide, at a net charge of −2", "ligand": {"name": "cyanide", "as_a_neutral_molecule": "HCN", "SMILES_without_its_movable_protons,_and_with_its_donors_numbered": "[C-:1]#[N:2]"}, "about": "An equilibrium in water at 25 °C and infinite dilution, of the sort that decides what wet etches, cleans and polishes dissolve and keep in solution. A complex here has one central atom, and is given in its lowest form found, with whatever number of bound waters that has. Ions and ligands are crossed to fill series, so many of these species would really precipitate, polymerise or react further, or form too slowly to be seen, and none of that is considered.", "series": ["Binding of CN⁻, to give M(I) with 3 × cyanide, at a net charge of −2", "Binding of L, with a charge of −1, to give Ag(I) with 3 × L, at a net charge of −2", "Binding of CN⁻, to give Ag(I) with n × cyanide, at a net charge of +1 − n"], "method": {"solvent": "There are two models of the water, both inside a continuum. The fuller one gives each solute 12 explicit outer waters, beyond any that are bound to its centre. The other has no outer waters. The continuum has no hydrogen bonds, and hydrates small or highly charged ions too weakly, so without outer waters a reaction that neutralises charge is often too favourable by many powers of ten.", "structures": "The learned potential OrbMol-v2, with a cheap continuum and corrections from DFT, searched the number of bound waters, the donors, the protons' places, the shape and the conformation. The lowest forms were then relaxed in B3LYP-D4 by PySCF, in C-PCM water with SMD's radii, with def2-SVP on H to F, def2-TZVP on heavier atoms (less the main groups' f functions), and diffuse functions on N, chalcogens and halogens. They were ranked by their free energy in ωB97M-V, the main method, less 8 kJ/mol for each bound water, which is our estimate of its gain from outer waters. The lowest was given outer waters, as were any close second and any likely form with one or two more bound waters, which may last only among outer ones. The lowest of those was then taken, by that method and the potential's vibrations, or by DFT's own where those were in doubt. It's used in every method. The model with no outer waters uses the form from which that cluster was begun, which needn't be its own lowest. Except under its clusters, a species is described below as it is with no outer waters.", "outer_waters": "The learned potential searched about 250 arrangements of the outer waters on that form, and B3LYP-D4 relaxed the whole of the likeliest cluster in which the solute keeps its protons and ligands. Its vibrations are from one-sided differences of DFT's forces, less the potential's estimate of their anharmonic error. A solute X has the chemical potential of X(H₂O)₁₂, less that of (H₂O)₁₂ at a twelfth of the liquid's concentration. One minimum so stands for the liquid's many arrangements. Bound waters may come off as it relaxes, which leaves more than 12 outer ones, and those further ones are subtracted at water's own chemical potential. The solute's conformation isn't searched again among the waters, so it may keep an inner hydrogen bond that they would really open. A free ligand, or an ion with only water's ligands, usually has the mean of two or three independent searches. Any CCSD(T) value with outer waters is ωB97M-V's, plus what CCSD(T) changes in the reaction without them, in which each proton is for this counted as H₃O⁺ less H₂O. There is none if a species has another form among the waters.", "free_energies": "All methods share the terms for nuclear motion: a rigid rotor with B3LYP-D4's unscaled harmonic vibrations, from differences of its forces, with Grimme's free-rotor entropy for modes under about 100 cm⁻¹. Small imaginary wavenumbers, which waters' nearly free turns often give, count as real. The terms include the spin's multiplicity and the symmetry number, which for a complex and its clusters is that of its donors on the nearest ideal polyhedron, halved if it's chiral and its ligand isn't. A linear complex has the whole molecule's, if that is larger. Other forms, conformers and orbital degeneracy aren't counted. Solutes are at 1 mol/L, and water is the pure liquid.", "energies": "Final energies are single points by PySCF, in the def2-TZVPD basis with density fitting, in SMD's continuum of water at 25 °C, with SMD18's radii for Br and I and at least 2 Å for each metal. Elements past Kr have def2's scalar-relativistic core potentials, and there is no other relativity, no spin–orbit coupling and no counterpoise correction. The second continuum is C-PCM, with 1.2 times the van der Waals radii (1.32 Å for H, and at least 2.4 Å for metals) and no surface tensions. The values in a vacuum are on the same structures. There most ions with two or more negative charges don't bind their last electrons, which only the basis holds in. CCSD(T) is a composite estimate of its basis limit in a vacuum, with ωB97M-V's solvation energy added: Hartree–Fock in quadruple zeta, MP2's correlation extrapolated from triple and quadruple zeta (both by PySCF), and Psi4's DLPNO-CCSD(T) less its local MP2 in triple zeta, with its normal cut-offs, but for a tight one on pairs and looser ones on triples. The bases are jun-cc-pV(n+d)Z for H, B to F and Al to Cl, cc-pwCVnZ for the d block, and aug-cc-pwCVnZ less its highest diffuse shell for the heavier p block, with core potentials from Cu on. The d block's outer cores and the heavier p block's d shells are correlated, and other cores are frozen. On 14 small reactions of ours, the local approximation was 0.014 eV (0.6% of their mean size) from canonical CCSD(T) on average, and at most 0.04 eV (3%), and bound every complex a little too weakly.", "water": "With outer waters, a water molecule's chemical potential is the step from (H₂O)₁₂ to (H₂O)₁₃, by the means of about 16 searches of each. Without them, it's that of one molecule in the continuum, at 55.34 mol/L.", "properties": "Charges, spins and Wiberg's bond orders are of ωB97M-V's orbitals in SMD, in intrinsic atomic orbitals that are built on the free atoms' Hartree–Fock orbitals. The frontier levels are that calculation's too, where the lowest empty one is often a diffuse state, and the dipole is about the centre of mass.", "tests": "Of 464 species that were searched again with twice the starts, 13 came out over 14 kJ/mol lower with outer waters, which is 2.5 powers of ten in a constant, and 13 as much higher. The largest fall was 25 kJ/mol. Of 925 searches of outer waters on ions that had several, 1 ended over 25 kJ/mol above their middle one, or the lower of two. Such a stray is left out, but wouldn't be noticed in a complex with a ligand, which nearly always has only one. In 189 reactions with no outer waters, ωB97M-V/def2-QZVPPD was 2.9 kJ/mol from the main method on average (4.2% of their free energies' mean size). In 189 reactions with no outer waters, ωB97M-V by Psi4 was 0.9 kJ/mol from the main method on average (1.3% of their free energies' mean size).", "runs": "The runs below include those on rival forms, whose warnings needn't apply to the forms that are used."}, "results": [{"model": "with 12 outer waters", "equation": "[Ag(CN)₂]⁻ + CN⁻ ⇌ [Ag(CN)₃]²⁻", "known_error": "Against 553 binding constants that were measured, or follow from measured constants, ωB97M-V's values with 12 outer waters were 2.5 powers of ten off on average (50% of their mean size), with a mean error of +1.8. The other methods' average misses were: PBE0-D3(BJ) 3.3, r²SCAN-D4 2.9, CCSD(T) 2.5 (on 131). Between like-charged cases that differ only in the ion or the ligand, the 2741 changes were off by 67% of their measured mean size, and 92% of the 1754 of a power of ten or more had the right sign. Within one oxidation state, the 2708 changes were off by 67% of their measured mean size, and 92% of the 1736 of a power of ten or more had the right sign. The check of ωB97M-V, whose marks were 2 powers of ten, 50% and 85%, was missed. For the 270 with a ligand that we class, like this one, as binding by one donor, the mean error was +0.3, with a standard deviation of 1.9. For the 12 with this case's charges, the mean error was −0.8, with a standard deviation of 2.0. For the 23 with this ion, the mean error was +0.3, with a standard deviation of 2.7. For the 3 with this ligand, the mean error was +0.3.", "scatter": "Independent searches of one solute's outer waters scatter by about 6 kJ/mol, which here is a standard deviation of about 1.5 in the value.", "log₁₀ K of binding": {"ωB97M-V": 3.9, "PBE0-D3(BJ)": 3.1, "r²SCAN-D4": 3.7, "CCSD(T)": 2.7}, "agreement": "The 4 methods agree in sign, and span 1.2, or 31% of ωB97M-V's value. They share the structures and the model of the water, whose errors aren't in that spread."}, {"model": "with no outer waters", "equation": "[Ag(CN)₂]⁻ + CN⁻ ⇌ [Ag(CN)₃]²⁻", "known_error": "Against 553 binding constants that were measured, or follow from measured constants, ωB97M-V's values with no outer waters were 9.3 powers of ten off on average (185% of their mean size), with a mean error of +9.3. The other methods' average misses were: PBE0-D3(BJ) 10.0, r²SCAN-D4 10.1, LC-ωPBE-D3(BJ) 10.4, CCSD(T) 9.1 (on 188). Between like-charged cases that differ only in the ion or the ligand, the 2741 changes were off by 121% of their measured mean size, and 93% of the 1754 of a power of ten or more had the right sign. Within one oxidation state, the 2708 changes were off by 120% of their measured mean size, and 93% of the 1736 of a power of ten or more had the right sign. The check of ωB97M-V, whose marks were 2 powers of ten, 50% and 85%, was missed. For the 270 with a ligand that we class, like this one, as binding by one donor, the mean error was +6.9, with a standard deviation of 5.1. For the 12 with this case's charges, the mean error was +3.5, with a standard deviation of 5.4. For the 23 with this ion, the mean error was +4.9, with a standard deviation of 3.1. For the 3 with this ligand, the mean error was +0.2.", "log₁₀ K of binding": {"ωB97M-V": 1.6, "PBE0-D3(BJ)": 1.3, "r²SCAN-D4": 1.7, "LC-ωPBE-D3(BJ)": 2.3, "CCSD(T)": 0.5}, "agreement": "The 5 methods agree in sign, and span 1.8, or 112% of ωB97M-V's value. They share the structures and the model of the water, whose errors aren't in that spread.", "in_another_continuum": {"ωB97M-V in C-PCM": 0.7}}], "free_energy's_parts_kJ_per_mol": {"ωB97M-V energy in a vacuum": 196.3, "ωB97M-V SMD solvation": -230.8, "B3LYP-D4 nuclear motion, with spin and symmetry": 25.5, "total with no outer waters": -9.0, "ωB97M-V change to the model with outer waters": -13.0, "total with 12 outer waters": -22.0}, "species": [{"species": "[Ag(CN)₂]⁻", "spin": "singlet", "coordination_number": 2, "shape": "linear", "bonds_to_the_centre": [{"donor": "C of CN", "B3LYP-D4_lengths_Å": [2.062, 2.062], "ωB97M-V_bond_orders": [0.43, 0.43]}], "ωB97M-V_charges_e": {"Ag": 0.54, "CN, on average": -0.77}, "ωB97M-V_levels_eV": {"highest filled": -9.87, "lowest empty": 1.18}, "ωB97M-V_dipole_D": 0.01, "ωB97M-V_SMD_solvation_energy_kJ_per_mol": -181.4, "CCSD_T1_diagnostic": 0.0146, "B3LYP-D4_zero_point_energy_kJ_per_mol": 38.9, "symmetry_number": 2, "searched": {"relaxations by the learned potential": 528, "constitutions ranked by DFT": 25, "forms that DFT began to relax": 6}, "its_clusters_with_outer_waters": [{"hydrogen_bonds_given_to_the_outer_waters": 0, "hydrogen_bonds_taken_from_them": 4, "ωB97M-V_charge_on_them_e": -0.19, "B3LYP-D4_bonds_to_the_centre_Å": {"C of CN": [2.063, 2.065]}, "ωB97M-V_chemical_potential_less_that_with_no_outer_waters_kJ_per_mol": 12.6}]}, {"species": "CN⁻", "spin": "singlet", "ωB97M-V_most_negative_donor's_charge_e": -0.61, "ωB97M-V_levels_eV": {"highest filled": -9.935, "lowest empty": 2.224}, "ωB97M-V_dipole_D": 0.54, "ωB97M-V_SMD_solvation_energy_kJ_per_mol": -266.2, "CCSD_T1_diagnostic": 0.0174, "B3LYP-D4_zero_point_energy_kJ_per_mol": 12.9, "symmetry_number": 1, "searched": {"relaxations by the learned potential": 88, "constitutions ranked by DFT": 1, "forms that DFT began to relax": 4}, "its_clusters_with_outer_waters": [{"hydrogen_bonds_given_to_the_outer_waters": 0, "hydrogen_bonds_taken_from_them": 3, "ωB97M-V_charge_on_them_e": -0.23, "ωB97M-V_chemical_potential_less_that_with_no_outer_waters_kJ_per_mol": -8.0}, {"hydrogen_bonds_given_to_the_outer_waters": 0, "hydrogen_bonds_taken_from_them": 3, "ωB97M-V_charge_on_them_e": -0.22, "ωB97M-V_chemical_potential_less_that_with_no_outer_waters_kJ_per_mol": -2.8}, {"hydrogen_bonds_given_to_the_outer_waters": 0, "hydrogen_bonds_taken_from_them": 5, "ωB97M-V_charge_on_them_e": -0.25, "ωB97M-V_chemical_potential_less_that_with_no_outer_waters_kJ_per_mol": -12.7}]}, {"species": "[Ag(CN)₃]²⁻", "spin": "singlet", "coordination_number": 3, "shape": "trigonal planar", "bonds_to_the_centre": [{"donor": "C of CN", "B3LYP-D4_lengths_Å": [2.177, 2.177, 2.182], "ωB97M-V_bond_orders": [0.3, 0.3, 0.3]}], "ωB97M-V_charges_e": {"Ag": 0.62, "CN, on average": -0.87}, "ωB97M-V_levels_eV": {"highest filled": -9.067, "lowest empty": 1.199}, "ωB97M-V_dipole_D": 0.14, "ωB97M-V_SMD_solvation_energy_kJ_per_mol": -678.5, "CCSD_T1_diagnostic": 0.0157, "B3LYP-D4_zero_point_energy_kJ_per_mol": 53.2, "symmetry_number": 6, "searched": {"relaxations by the learned potential": 660, "constitutions ranked by DFT": 27, "forms that DFT began to relax": 11}, "B3LYP-D4_harmonic_wavenumbers_cm⁻¹": "35 40 54 186 188 201 219 221 259 268 307 310 2201 2201 2206", "B3LYP-D4_atoms_Å": "Ag 0.000 0.000 0.000; C 1.199 1.066 -1.479; N 1.841 1.640 -2.275; C -2.172 0.084 -0.128; N -3.340 0.142 -0.213; C 0.984 -1.135 1.577; N 1.514 -1.746 2.425", "its_clusters_with_outer_waters": [{"hydrogen_bonds_given_to_the_outer_waters": 0, "hydrogen_bonds_taken_from_them": 8, "ωB97M-V_charge_on_them_e": -0.35, "B3LYP-D4_bonds_to_the_centre_Å": {"C of CN": [2.153, 2.183, 2.187]}, "ωB97M-V_chemical_potential_less_that_with_no_outer_waters_kJ_per_mol": -8.2}], "the_first_cluster's_B3LYP-D4_atoms_Å": "Ag 0.000 0.000 0.000; C 0.579 1.978 -0.731; N 0.755 3.033 -1.213; C -2.133 -0.346 -0.308; N -3.287 -0.385 -0.514; C 1.363 -1.417 0.878; N 2.108 -2.189 1.346; O -0.349 3.961 -5.295; H -1.146 4.499 -5.416; H -0.646 3.179 -4.760; O -6.717 2.056 0.208; H -6.604 2.803 -0.424; H -6.554 1.239 -0.320; O -3.546 3.830 -0.816; H -2.709 4.344 -0.682; H -3.661 3.268 -0.012; O -0.938 1.831 -3.708; H -1.863 1.826 -3.352; H -0.387 2.037 -2.934; O -4.149 2.075 1.229; H -3.788 1.260 0.837; H -5.102 2.065 0.962; O -3.469 1.815 -2.672; H -3.482 2.580 -2.043; H -3.459 1.038 -2.085; O 1.188 5.043 -3.243; H 0.679 4.686 -4.009; H 1.078 4.365 -2.540; O -6.173 4.272 -1.428; H -6.289 4.093 -2.374; H -5.198 4.230 -1.279; O 3.903 -4.067 2.391; H 3.372 -4.694 2.905; H 3.248 -3.416 2.036; O -6.055 -0.315 -1.081; H -6.131 -0.267 -2.046; H -5.085 -0.372 -0.906; O -1.188 5.138 -0.408; H -0.996 5.864 -1.049; H -0.525 4.452 -0.623; O -0.419 7.028 -2.289; H -1.103 7.194 -2.956; H 0.185 6.356 -2.703"}], "run_times": ["a search by a learned potential (OrbMol-v2, with a cheap continuum), with single points by B3LYP-D4 in C-PCM water in PySCF, 3 runs (2 to 11 atoms): 18 to 56 s each on 8 vCPUs (AMD EPYC, Intel Xeon).", "relaxation of the likeliest forms by B3LYP-D4 in C-PCM water, in PySCF, 6 runs (2 to 11 atoms): 17 to 222 s each on 4 vCPUs (AMD EPYC).", "a search by a learned potential (OrbMol-v2, with a cheap continuum), with single points and forces by B3LYP-D4 in C-PCM water in PySCF, 2 runs (11 atoms): 73 to 159 s each on 8 vCPUs (AMD EPYC).", "vibrations by B3LYP-D4 in C-PCM water, in PySCF, 4 runs (2 to 7 atoms): 5 to 73 s each on 4 vCPUs (AMD EPYC).", "def2-TZVPD single points in PySCF, in four functionals in SMD water, and in ωB97M-V also in C-PCM and a vacuum, 4 runs (2 to 7 atoms): 11 to 137 s each on 4 vCPUs (AMD EPYC).", "a search for forms with more bound waters by a learned potential (OrbMol-v2, with a cheap continuum), with single points by B3LYP-D4 in C-PCM water in PySCF, 2 runs (10 to 11 atoms): 25 to 41 s each on 8 vCPUs (AMD EPYC).", "a search of outer waters by a learned potential (OrbMol-v2, with a cheap continuum), 6 runs (38 to 44 atoms): 283 to 643 s each on 32 vCPUs (AMD EPYC, Intel Xeon).", "relaxation with outer waters by B3LYP-D4 in C-PCM water, in PySCF, 6 runs (38 to 44 atoms): 224 to 895 s each on 16 vCPUs (AMD EPYC).", "def2-TZVPD single points in PySCF, in three functionals in SMD water, 3 runs (41 to 44 atoms): 794 to 954 s each on 16 vCPUs (AMD EPYC).", "vibrations with outer waters by B3LYP-D4 in C-PCM water, in PySCF, 6 runs (38 to 44 atoms): 590 to 1,872 s each on 32 vCPUs (AMD EPYC).", "def2-TZVPD single points in PySCF, in three functionals in SMD water, 3 runs (38 atoms): 683 to 754 s each on 8 vCPUs (AMD EPYC).", "a search by a learned potential (OrbMol-v2, with a cheap continuum), with single points by B3LYP-D4 in C-PCM water in PySCF (10 atoms): 57 s on 16 vCPUs (Intel Xeon).", "a search by a learned potential (OrbMol-v2, with a cheap continuum), with single points and forces by B3LYP-D4 in C-PCM water in PySCF, 2 runs (10 to 13 atoms): 101 to 119 s each on 16 vCPUs (AMD EPYC, Intel Xeon)."]}